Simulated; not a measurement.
{"formula": "Sc4PtSnO", "space_group": "Cmcm", "property": "Bader charges", "method": {"name": "r²SCAN, with Bader's analysis of the density", "program": "our DFT code", "known_error": "In our tests on over 100 crystals, our DFT code's and VASP's mean charges of an element differed by 0.01 e in the median, and by about 0.3 e at most, in perchlorates, where our DFT code's match a calculation with all the electrons."}, "notes": ["A Bader charge is not an oxidation state: in a salt it's usually smaller, and in an alloy it also counts how the atoms share the space.", "Our own script averages the atoms' charges, and gives any maximum of the density on a bond between two like atoms of a non-metal or metalloid to those atoms.", "Electrons between the atoms, as in an electride, count as an atom's unless the density has a maximum there.", "The values leave out spin–orbit coupling."], "values": {"mean_charges_e": {"Sc": 1.56, "Pt": -2.68, "Sn": -2.06, "O": -1.51}, "mean_basin_volumes_Å3": {"Sc": 11.6, "Pt": 36.9, "Sn": 37.8, "O": 12.1}}, "structure": {"cell": {"a": 6.08, "b": 14.42, "c": 6.082}, "sites": [["Sc", "4c", 0, 0.0613, 0.25], ["Sc", "4c", 0, 0.4105, 0.25], ["Sc", "8d", 0.25, 0.25, 0], ["Pt", "4c", 0, 0.8792, 0.25], ["Sn", "4c", 0, 0.6086, 0.25], ["O", "4c", 0, 0.2565, 0.25]], "relaxed_in": "r²SCAN", "starting_structure": "a calculated one from the Alexandria database"}, "ground_state": {"method": "r²SCAN", "program": "our DFT code", "energy_above_hull_meV_per_atom": 107, "magnetic_order": "none"}, "run_times": {"this_property": ["Our DFT code, r²SCAN single point with Bader charges (14 atoms, 320 k-points): 23 s on 16 vCPUs (Intel Xeon)."]}}